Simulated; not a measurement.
{"formula": "Y5Ge2Bi", "space_group": "I4/mcm", "property": "magnetic ground state among collinear orders", "method": {"name": "r²SCAN", "program": "dft", "known_error": "On metals with no moment on V to Ni or in an f shell in our tests, it told rightly whether a magnet has a net moment or is an antiferromagnet in 4 of 7, gave moments to 7 of 18 that have no magnetic order, and made weak magnets' moments several times too large. Its competing phases and elements may have used any of our builds. Put on one zero, their energies agreed within 0.13 meV per atom in nine of ten, but about one magnetic run in fifty ended in another state."}, "notes": ["The moments are spins alone, and a site's is that within a sphere whose radius is about 0.4 of its atom's shortest bond.", "A label such as Y1 counts that element's sites, in the structure's order.", "The values with spin–orbit coupling rest on a further run, with no atom moved and the spins started along c. All the others leave it out.", "The polarisation is averaged over about 0.1 eV."], "caution": "Some of these results are doubtful; see the notes after them.", "structure": {"cell": {"a": 7.917, "c": 13.659}, "sites": [["Y", "4c", 0, 0, 0], ["Y", "16l", 0.1544, 0.6544, 0.1397], ["Ge", "8h", 0.3486, 0.8486, 0], ["Bi", "4a", 0, 0, 0.25]], "relaxed_in": "r²SCAN", "starting_structure": "a calculated one from the Alexandria database"}, "values": {"magnetic_order": "ferromagnetic", "kind_of_order_is_decided_in_this_method": true, "net_moment_μB_per_formula_unit": 1.89, "magnetisation_T": 0.1, "site_moments_μB": {"Y1": 0.23, "Y2": 0.14, "Ge": -0.04, "Bi": -0.05}, "spin_polarisation_at_fermi_level_percent": 67, "with_spin_orbit": {"sizes_of_spin_moments_μB": {"Y": 0.16}, "net_spin_moment_μB_per_formula_unit": 1.97}, "without_it_on_the_same_k_points": {"sizes_of_spin_moments_μB": {"Y": 0.16}, "net_spin_moment_μB_per_formula_unit": 1.96}, "list_of_orders": [{"order": "parallel spins", "energy_meV_per_magnetic_atom": 0}, {"order": "spins opposed in half of the Y2–Y2 pairs at 3.46 Å and half of the Y1–Y1 pairs at 6.83 Å", "energy_meV_per_magnetic_atom": 10.0}, {"order": "spins opposed in all of the Y2–Y2 pairs at 3.46 Å and none of the Y1–Y1 pairs at 6.83 Å", "energy_meV_per_magnetic_atom": 12.7}]}, "ground_state": {"method": "r²SCAN", "program": "dft", "energy_above_hull_meV_per_atom": 36}, "notes_on_the_results": {"notes": ["By their coarse meshes of k-points, the list's energies can be several meV off.", "DFT often gives a metal weak moments that the real one lacks, so this one's may not be real.", "This is the lowest state found from eight collinear starts. The list's distances and energies, per Y, are from rougher runs with fewer k-points, on the structure relaxed from parallel spins. With the two compared states relaxed and with the full k-points, the best other state lies 8.7 meV per Y higher. The list leaves out further states, from +20 up."]}}